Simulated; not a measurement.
{"formula": "NaLaGa4S8", "space_group": "Fddd", "property": "Bader charges", "method": {"name": "r²SCAN, with Bader's analysis of the density", "program": "our DFT code", "known_error": "In our tests on over 100 crystals, our DFT code's and VASP's mean charges of an element differed by 0.01 e in the median, and by about 0.3 e at most, in perchlorates, where our DFT code's match a calculation with all the electrons."}, "notes": ["A Bader charge is not an oxidation state: in a salt it's usually smaller, and in an alloy it also counts how the atoms share the space.", "Our own script averages the atoms' charges, and gives any maximum of the density on a bond between two like atoms of a non-metal or metalloid to those atoms.", "The remaining notes are on the crystal's structure and ground state.", "The gap in r²SCAN is typically 20 to 30% too narrow, by our tests."], "structure": {"origin_choice": 2, "cell": {"a": 12.205, "b": 20.365, "c": 20.518}, "sites": [["Na", "16g", 0.125, 0.125, 0.3719], ["La", "8a", 0.125, 0.125, 0.125], ["La", "8b", 0.125, 0.125, 0.625], ["Ga", "32h", 0.0855, 0.3047, 0.2501], ["Ga", "32h", 0.1244, 0.2612, 0.7522], ["S", "32h", 0.0034, 0.3438, 0.4974], ["S", "32h", 0.0022, 0.0016, 0.0838], ["S", "32h", 0.0042, 0.0019, 0.5834], ["S", "32h", 0.0149, 0.0802, 0.751]], "relaxed_in": "r²SCAN", "starting_structure": "a calculated one from the Materials Project"}, "values": {"mean_charges_e": {"Na": 0.89, "La": 2.0, "Ga": 1.32, "S": -1.02}, "mean_basin_volumes_Å3": {"Na": 10.2, "La": 21.5, "Ga": 12.3, "S": 29.4}}, "ground_state": {"method": "r²SCAN", "program": "our DFT code", "energy_above_hull_meV_per_atom": 0, "magnetic_order": "none"}, "run_times": {"this_property": ["Our DFT code, r²SCAN single point with Bader charges (56 atoms, 32 k-points): 70 s on 16 vCPUs (Intel Xeon)."]}}